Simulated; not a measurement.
{"formula": "CaLaPtCu", "space_group": "Amm2", "property": "surface energy and work function", "of": {"face": "(0 1 1)", "terminations": ["half a plane of La, with Ca at 1.06 Å beneath it as cut", "half a plane of La, with Cu at 1.12 Å beneath it as cut"]}, "method": {"name": "r²SCAN on a slab", "program": "dft", "known_error": "In our r²SCAN tests, work functions were 0.2 eV too low on average and up to 0.7 (37 faces of 16 crystals), and five elements' mean surface energies within 21% of measurement; compounds' are untested."}, "notes": ["The surface stress is rough: in our test on one face of a metal, it went from 0.8 to 1.9 N/m with the mesh and the thickness.", "The cut leaves half of one plane on each side, and a face that ends in a whole plane can have very different values.", "The cut breaks 11.8 Ca–La (3.74 to 3.85 Å), 7.9 Ca–Cu (3.07 Å), 7.9 La–Pt (3.05 Å), 5.9 La–Cu (3.05 to 3.24 Å) and 3.9 Ca–Pt (3.13 Å) bonds per nm², for the two new faces together.", "The slab's two sides differ, so its energy and stress are their means, and any pair of numbers is in the order of the terminations.", "The slab is bare and stoichiometric. A learned potential (PET-OMat) chose its cut and starting positions, from which r²SCAN relaxed it, with its middle held. A reconstruction may have been missed, and no other thickness was tried.", "The values leave out spin–orbit coupling."], "values": {"mean_surface_energy_J_per_m2": 1.03, "work_function_eV": [2.73, 2.73], "mean_tensile_surface_stress_averaged_over_directions_N_per_m": 0.8, "outer_atoms_move_out_from_slab_middle_A": [{"La": -0.17}, {"La": -0.18}]}, "structure": {"cell": {"a": 4.319, "b": 4.079, "c": 11.018}, "sites": [["Ca", "2a", 0, 0, 0], ["La", "2b", 0.5, 0, 0.2771], ["Pt", "2a", 0, 0, 0.715], ["Cu", "2b", 0.5, 0, 0.5708]], "relaxed_in": "r²SCAN", "starting_structure": "a calculated one from the Alexandria database", "slab": {"atoms": 32, "thickness_A": 15.3, "surface_cell": {"a": 4.32, "b": 11.75, "gamma": 90.0}}}, "ground_state": {"method": "r²SCAN", "program": "dft", "energy_above_hull_meV_per_atom": 18, "magnetic_order": "none"}, "notes_on_the_results": {"notes": ["Another cut of this face gives 1.0 J/m², as the mean of its two sides."]}, "run_times": {"this_property": ["The learned potential PET-OMat, first guess at the structure, which DFT may not use (4 atoms): 7 s on 4 vCPUs (AMD EPYC).", "The learned potential PET-OMat, screening and relaxations of candidate slabs, 3 runs (at most 112 atoms): from 23 s (1 face) to 85 s (12 faces) on 16 vCPUs (AMD EPYC), summing to 2.3 min.", "r²SCAN relaxation in a fixed cell, 5 runs (cell with vacuum): from 14 s (12 atoms, 81 k-points, 4 steps) to 2.6 min (32 atoms, 36 k-points, 4 steps) on 16 vCPUs, summing to 7.2 min.", "r²SCAN single point, 8 runs: from 10 s (4 atoms, 3,136 k-points) to 2.2 min (32 atoms, 70 k-points, cell with vacuum) on 16 vCPUs, summing to 7.2 min.", "r²SCAN single point, 2 runs (4 atoms): 81 s (2,210 k-points) and 82 s (2,184 k-points) on 4 vCPUs (Intel Xeon).", "Together these used 4.6 vCPU-hours.", "These runs were for 5 cuts of its faces together."]}}